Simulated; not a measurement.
{"formula": "Hf6Co5Cu", "space_group": "Immm", "property": "relaxed structure and formation energy", "method": {"name": "r²SCAN", "program": "dft", "known_error": "On magnetic metals in our tests, it missed measured formation enthalpies by 0.08 eV per atom and volumes by 2% on average. Its competing phases and elements may have used any of our builds. Put on one zero, their energies agreed within 0.13 meV per atom in nine of ten, but about one magnetic run in fifty ended in another state."}, "notes": ["A learned potential took the relaxation's first steps, and DFT finished it. No distortion of lower symmetry was looked for, except any that an order of spins or orbitals brings, so the crystal may be unstable against one.", "The values with spin–orbit coupling rest on a further run, with no atom moved and the spins started along c. All the others leave it out.", "The hull is built from a list of measured and predicted phases of these elements, in the same method. Most of those were relaxed by a learned potential and then loosely by DFT, which in a few left the potential's cell as it was.", "In our tests the cohesive energies of 22 transition metals missed by 0.4 eV per atom on average, and a compound carries its elements' errors in proportion.", "The states at the Fermi level are averaged over about 0.1 eV.", "A label such as Hf1 counts that element's sites, in the structure's order.", "The formation energy is relative to hcp Hf, ferromagnetic fcc Co (lower in r²SCAN than its usual form) and fcc Cu.", "Our list of phases has no other structure of this formula, so none was compared.", "r²SCAN puts the magnetic metals Cr, Fe and Co too low in energy beside many of their compounds, so one that has been made can seem unstable, most of all where that element is among its competing phases. In our tests, the formation energies of CoSb, Co₂P, Zr₂Co, HfCo₂, FeGe, FeSi and Cr₃Si lay about 0.1 to 0.2 eV per atom above measured ones, but those of Pt's alloys with Cr or Fe (CrPt₃, FePt, FePt₃ and Fe₃Pt) lay about as far below.", "r²SCAN can give a metal moments that are too large, or that the real one lacks, and can choose the wrong order."], "structure": {"cell": {"a": 4.498, "b": 6.354, "c": 13.491}, "sites": [["Hf", "4g", 0, 0.2478, 0], ["Hf", "8l", 0, 0.2508, 0.3325], ["Co", "2b", 0, 0.5, 0.5], ["Co", "4i", 0, 0, 0.1666], ["Co", "4j", 0.5, 0, 0.3334], ["Cu", "2c", 0.5, 0.5, 0]], "relaxed_in": "r²SCAN", "before_relaxation": {"source": "a calculated one from the Alexandria database", "space_group": "Immm", "cell": {"a": 4.457, "b": 6.395, "c": 13.396}, "sites": [["Hf", "4g", 0, 0.2461, 0], ["Hf", "8l", 0, 0.2516, 0.3317], ["Co", "2b", 0, 0.5, 0.5], ["Co", "4i", 0, 0, 0.1674], ["Co", "4j", 0.5, 0, 0.3326], ["Cu", "2c", 0.5, 0.5, 0]]}}, "values": {"formation_energy_eV_per_atom": -0.351, "energy_above_hull_meV_per_atom": 22, "cohesive_energy_eV_per_atom": 5.83, "band_gap_eV": 0.0, "states_at_fermi_level_per_eV_per_atom": 0.4, "unenhanced_sommerfeld_coefficient_mJ_per_K2_per_mol_of_atoms": 0.95, "density_g_per_cm3": 12.31, "volume_Å3_per_atom": 16.07, "magnetic_order": "ferromagnetic", "kind_of_order_is_decided_in_this_method": true, "net_moment_μB_per_formula_unit": 4.21, "formation_energy_with_spin_orbit_eV_per_atom": -0.36, "band_gap_with_spin_orbit_eV": 0.0, "states_at_fermi_level_with_spin_orbit_per_eV_per_atom": 0.42, "dimensions_of_bonding": 3, "is_polar": false, "nearest_neighbours_Å": {"Hf–Co": 2.74, "Hf–Cu": 2.76}, "neighbours": {"Hf1": "6 Co (2 at 2.74, 2 at 2.75 and 2 at 2.76 Å), 2 Cu at 2.76 Å and 6 Hf (1 at 3.15, 4 at 3.19 and 1 at 3.20 Å)", "Hf2": "7 Co (1 at 2.74, 3 at 2.75 and 3 at 2.76 Å), 1 Cu at 2.77 Å and 6 Hf (2 at 3.16, 1 at 3.17 and 3 at 3.19 Å)", "Co1": "8 Hf (4 at 2.75 and 4 at 2.76 Å), 2 Cu at 3.18 Å and 4 Co at 3.18 Å", "Co2": "8 Hf (2 at 2.74 and 6 at 2.75 Å) and 6 Co at 3.18 Å", "Co3": "8 Hf (2 at 2.74 and 6 at 2.76 Å), 4 Co at 3.18 Å and 2 Cu at 3.18 Å", "Cu": "8 Hf (4 at 2.76 and 4 at 2.77 Å) and 6 Co at 3.18 Å"}, "lowest_mixture_of_other_formulas": [{"formula": "HfCo", "space_group": "Pm-3m", "share_of_atoms": 0.833, "formation_energy_eV_per_atom": -0.412, "structure_is_from": "the Materials Project"}, {"formula": "Hf7Cu10", "space_group": "Cmce", "share_of_atoms": 0.109, "formation_energy_eV_per_atom": -0.19, "structure_is_from": "the Materials Project"}, {"formula": "Hf2Cu", "space_group": "I4/mmm", "share_of_atoms": 0.058, "formation_energy_eV_per_atom": -0.153, "structure_is_from": "the Materials Project"}], "energy_above_that_mixture_meV_per_atom": 22}, "run_times": {"relaxation_and_ground_state": ["The learned potential PET-OMat, first guess at the structure, which DFT may not use (12 atoms): 10 s on 4 vCPUs (Intel Xeon).", "r²SCAN single point, 2 runs (12 atoms): 14 s (48 k-points, spin-polarised) and 23 s (240 k-points, light settings) on 4 vCPUs.", "r²SCAN single point, 27 runs (spin-polarised): from 10 s (12 atoms, 240 k-points, light settings) to 3.1 min (24 atoms, 288 k-points) on 16 vCPUs, summing to 24 min.", "r²SCAN relaxation, 4 runs (spin-polarised): from 18 s (12 atoms, 192 k-points, 5 steps) to 5.2 min (48 atoms, 48 k-points, 6 steps) on 16 vCPUs, summing to 8.8 min.", "r²SCAN single point with band energies (12 atoms, 480 k-points, bands at 220 k-points, spin-polarised): 36 s on 16 vCPUs (AMD EPYC).", "r²SCAN single point with density of states (12 atoms, 135 k-points, 1,080-point k-mesh for the density of states, spin-polarised): 20 s on 16 vCPUs (AMD EPYC).", "r²SCAN+SOC single point with density of states (12 atoms, 135 k-points, 1,080-point k-mesh for the density of states): 70 s on 16 vCPUs (AMD EPYC).", "Together these used 9.4 vCPU-hours."]}}